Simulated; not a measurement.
{"formula": "Rb2HgNpCl6", "space_group": "R-3", "property": "effective masses", "method": {"name": "r²SCAN+rVV10 without spin–orbit coupling or phonons, as the bare bands' conductivity masses, averaged over each edge's carriers at 300 K", "program": "The DFT code and BoltzTraP2 26.3.1", "known_error": "We have no test on magnets or on bands as narrow as its electrons', whose masses depend strongly on the functional, and whose real carriers often hop as small polarons."}, "notes": ["A carrier's mass is the harmonic mean over directions.", "The distance to the next band is the least at one k-point, among the states within 0.1 eV of the edge.", "A density-of-states mass is that of one band with both spins which would hold as many carriers.", "The moments are held in their order, which a real crystal may have lost at 300 K. Another order, even of nearly the same energy, can halve or double a heavy mass.", "In reality an actinide's 5f bands are much changed by spin–orbit coupling and by correlation, which are left out, so the figures for any edge that is made of them are only a rough guide.", "Coordinates of k are in the reciprocal axes of the conventional cell.", "The remaining notes are on the crystal's structure and ground state.", "A partly filled 5f shell has several states in r²SCAN, and a calculation can end in one that is up to 0.1 eV per atom above the lowest, with another gap and another ranking of the magnetic orders.", "The ground state's moments on neptunium are the spins alone, without the orbital moments that spin–orbit coupling brings. The real moments on neptunium, and their order, may be quite different, or they may vanish.", "r²SCAN puts the filled 5f levels of neptunium too high and the empty ones too low, so the real gap may be much wider than r²SCAN's, as it was by 1.5 to 2 eV in our tests of three dioxides.", "With spin–orbit coupling a gap in r²SCAN+rVV10 is usually too narrow, so it needn't be nearer the real one than the gap without.", "r²SCAN+rVV10 can choose the wrong magnetic order, or give one to a crystal that really has none."], "caution": "The crystal's structure or ground state is in some doubt; see the notes after the results.", "structure": {"cell": {"a": 8.447, "c": 16.26}, "sites": [["Rb", "6c", 0, 0, 0.2338], ["Hg", "3a", 0, 0, 0], ["Np", "3b", 0, 0, 0.5], ["Cl", "18f", 0.0186, 0.2624, 0.5914]], "relaxed_in": "r²SCAN+rVV10", "starting_structure": "a calculated one from the Alexandria database"}, "values": {"electron_mass_mₑ": 15, "electron_density_of_states_mass_mₑ": 15, "effective_density_of_conduction_states_at_300_K_per_cm3": 1.5e+21, "conduction_bottom_at": "zone-boundary point k = (0, 0.5, 1)", "distance_to_the_next_conduction_band_of_its_spin_eV": 0.0, "distance_to_the_conduction_bottom_of_the_other_spin_eV": 0.48, "hole_mass_mₑ": 1.9, "hole_masses_by_direction_mₑ": {"in the ab plane": 1.5, "along c": 3.9}, "hole_density_of_states_mass_mₑ": 1.2, "effective_density_of_valence_states_at_300_K_per_cm3": 3.3e+19, "valence_top_at": "zone-boundary point k = (0, 0, 1.5)", "distance_to_the_next_valence_band_of_its_spin_eV": 0.5, "distance_to_the_valence_top_of_the_other_spin_eV": 0.13}, "ground_state": {"method": "r²SCAN+rVV10", "program": "dft", "energy_above_hull_meV_per_atom": 103, "magnetic_order": "ferromagnetic", "kind_of_order_is_decided_in_this_method": false}, "notes_on_the_results": {"notes": ["Two bands of one spin meet at the conduction bottom, to within 5 meV.", "The remaining notes are on the crystal's structure and ground state.", "The crystal's relaxation moved far from the starting structure.", "The crystal's relaxation began in space group R3 with 10 atoms in the primitive cell, and ended within 0.03 Å of the higher symmetry of space group R-3.", "The magnetic order is undecided, since the lowest states are too close to rank with confidence.", "The magnetic order is in doubt, since the runs that ranked the orders may have filled the orbitals differently.", "An earlier run with moments ended about 59 meV per atom below the ground state that is given, in a state of the electrons that the final runs didn't find again. So the crystal's energy is probably too high by about that, and the differences between its magnetic orders are in doubt."]}, "run_times": {"this_property": ["r²SCAN+rVV10 single point with band energies, 5 runs (10 atoms, 5×5×5 k-mesh, spin-polarised): from 79 s (bands at 49 k-points) to 4.5 min (bands at 320 k-points) on 16 vCPUs (Intel Xeon), summing to 14 min.", "BoltzTraP2, band interpolation and Boltzmann transport (10 atoms, 7 bands, 262 irreducible k-points): 6 s on 4 vCPUs (Intel Xeon).", "Together these used 3.9 vCPU-hours."]}}